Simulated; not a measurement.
{"formula": "Ir2Zn3Sn2", "space_group": "P6_3/mmc", "property": "Bader charges", "method": {"name": "r²SCAN, with Bader's analysis of the density", "program": "our DFT code", "known_error": "In our tests on over 100 crystals, our DFT code's and VASP's mean charges of an element differed by 0.01 e in the median, and by about 0.3 e at most, in perchlorates, where our DFT code's match a calculation with all the electrons."}, "notes": ["A Bader charge is not an oxidation state: in a salt it's usually smaller, and in an alloy it also counts how the atoms share the space.", "Our own script averages the atoms' charges, and gives any maximum of the density on a bond between two like atoms of a non-metal or metalloid to those atoms.", "Electrons between the atoms, as in an electride, count as an atom's unless the density has a maximum there.", "The values leave out spin–orbit coupling."], "values": {"mean_charges_e": {"Ir": -1.31, "Zn": 0.41, "Sn": 0.69}, "mean_basin_volumes_Å3": {"Ir": 22.7, "Zn": 13.0, "Sn": 19.6}}, "structure": {"cell": {"a": 4.288, "c": 15.52}, "sites": [["Ir", "2a", 0, 0, 0], ["Ir", "2c", "1/3", "2/3", 0.25], ["Zn", "2d", "1/3", "2/3", 0.75], ["Zn", "4e", 0, 0, 0.1682], ["Sn", "4f", "1/3", "2/3", 0.0731]], "relaxed_in": "r²SCAN", "starting_structure": "a calculated one, made by putting other elements into a structure from the Materials Project or the Crystallography Open Database and relaxing it with the learned potential PET-OMat"}, "ground_state": {"method": "r²SCAN", "program": "our DFT code", "energy_above_hull_meV_per_atom": 7, "magnetic_order": "none"}, "run_times": {"this_property": ["Our DFT code, r²SCAN single point with Bader charges (14 atoms, 576 k-points): 42 s on 4 vCPUs (AMD EPYC)."]}}